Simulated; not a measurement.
{"formula": "AlTaO4", "space_group": "C2/m", "property": "point defect", "of": {"defect": "F on O's site", "site": ["O", "4i", 0.1413, 0, 0.026]}, "method": {"name": "HSE06 supercell at one k-point, with the atoms held where r²SCAN left them after a search in PBEsol, and corrected for its size", "program": "VASP 6.6.1, with our DFT code for the band gap and the permittivities, and pydefect 0.10.1 for the correction", "known_error": "Twenty donors' levels were 0.13 eV from measured ones on average, but the eight deeper than 0.1 eV were 0.3 off and the worst 1.2."}, "notes": ["Only the nearest neighbours are listed, so longer bonds may be left out.", "In such a compound of Ta, HSE06's gap may be too wide as well as too narrow, and the levels' depths err with it.", "The remaining notes are on the crystal's structure and ground state.", "A real form can lie above another if it is made at high pressure or temperature. DFT can also misrank two forms, as r²SCAN puts rutile above anatase, and hcp Co above bcc.", "In a wide-gap oxide of Ti, V, Nb, Ta, Mo or W, the gap in r²SCAN is typically 0 to 15% below the measured edge of absorption, by our tests."], "caution": "Some of these results are doubtful; see the notes after them.", "structure": {"cell": {"a": 12.131, "b": 3.779, "c": 6.457, "beta": 107.69}, "sites": [["Al", "4i", 0.2009, 0, 0.3208], ["Ta", "4i", 0.1057, 0, 0.7334], ["O", "4i", 0.0576, 0, 0.3646], ["O", "4i", 0.1413, 0, 0.026], ["O", "4i", 0.2623, 0, 0.642], ["O", "4i", 0.3585, 0, 0.2974]], "relaxed_in": "r²SCAN", "starting_structure": "a measured one from the Crystallography Open Database"}, "values": {"host_band_gap_eV": 5.74, "stable_charges": [1, 0], "transition_levels": [{"charges": "+1/0", "above_valence_band_eV": 4.8, "below_conduction_band_eV": 0.94}]}, "ground_state": {"method": "r²SCAN", "program": "our DFT code", "energy_above_hull_meV_per_atom": 7, "magnetic_order": "none"}, "notes_on_the_results": {"notes": ["Charges from +1 to −1 were calculated, in a supercell of 96 atoms whose images lie 9.9 Å apart. There, at one mean-value k-point, away from Γ, VASP relaxed ten defect structures with PBEsol, and then, with r²SCAN, the best at each charge that the defect held. A relaxation stops, often at its first step in the second functional, once it is predicted to gain under 4 meV more in the first or 8 meV in the second, and that gain is counted. One that runs out of steps may have up to 50 meV left. The size correction (after Kumagai and Oba) uses a static permittivity of 9.0 to 13.3 by axis. Of three sites it is on the one that is lowest at a charge of +1, by 0.20 and 0.65 eV in PBEsol. Its other charges were started only there, and on another site its levels may differ. Of the four sites that O has, only three were calculated.", "VASP then ran HSE06 on two of the defect's structures and on the perfect cell, with the atoms held. Those are the states that were stable in r²SCAN or might become so, and the hybrid hasn't tested any other charge. The valence-band top is the perfect cell's highest level, moved by r²SCAN's step from its k-point to the true top, and the gap of 5.7 eV is HSE06's by our DFT code. These values leave out spin–orbit coupling, which hardly changes the ground state's gap.", "As the Fermi level rises through the gap, the defect's charge goes from +1 to 0. (+1/0) lies 4.80 eV above the valence-band top and 0.94 eV below the conduction-band bottom. No negative state was found to be stable in the gap.", "Counting from the valence-band top, the study from r²SCAN's energies, in the same gap, has (+1/0) at 4.82 eV.", "At a charge of +1, it has 1 Al at 1.89 Å and 1 Ta at 2.00 Å, where O had 1 Ta at 1.81 Å and 1 Al at 1.82 Å. At a charge of 0, with one unpaired electron and 73% of the atoms' spin on one Ta, it has 1 Al at 1.84 Å and 1 Ta at 2.05 Å, where O had 1 Ta at 1.81 Å and 1 Al at 1.82 Å.", "At a charge of −1 the extra electrons spread widely from each of the search's usual starting structures that settled in PBEsol, whose conduction band lies too low. So four distorted starting structures were relaxed again at a k-point where that band lies 0.15 eV higher. None gave a settled structure with those electrons localised in the gap. A DX centre isn't ruled out.", "The remaining notes are on the crystal's structure and ground state.", "The crystal lies 7 meV per atom above another structure of this formula, a measured one (COD 9004254) in space group Pbcn."]}, "run_times": {"this_property": ["Our DFT code, r²SCAN single point (12 atoms, 72 k-points): 5 s on 4 vCPUs (Intel Xeon Platinum 8375C).", "Our DFT code, HSE06 single point with band energies (12 atoms, 36 k-points, bands at 7 k-points): 35 s on 16 vCPUs (AMD EPYC).", "Our DFT code, r²SCAN single point with band energies (12 atoms, 128 k-points, bands at 4 k-points): 8 s on 4 vCPUs (AMD EPYC).", "Our DFT code, r²SCAN DFPT Γ-point phonons, permittivity and Born charges with their ground state (12 atoms, 72 k-points, further k-points of its own for the field's response): 15 s on 16 vCPUs (AMD EPYC).", "pydefect, finite-size charge corrections, 11 runs: 2 to 4 s each on 4 vCPUs (AMD EPYC), summing to 33 s.", "Its runs, timed or not, include those on the perfect crystal, and the semilocal search for the defect's structures."]}}